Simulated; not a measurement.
{"formula": "NbPt3", "space_group": "Pmmn", "property": "pair of antisites", "of": {"defect": "Nb and Pt on each other's sites", "charge": 0}, "method": {"name": "r²SCAN supercell, relaxed in a fixed cell", "program": "dft", "known_error": "It wasn't checked against measurement; in seven tests a larger cell changed it by up to 0.34 eV, and may change it by more where the two atoms aren't neighbours or leave their sites."}, "notes": ["Two nearby atoms of unlike elements, from among Nb and Pt, were exchanged in a supercell of 64 atoms that repeats every 10.7 Å, and all atoms were relaxed in the fixed cell.", "An element's sites are numbered in the order in which the structure lists them.", "The values leave out spin–orbit coupling."], "structure": {"origin_choice": 2, "cell": {"a": 4.59, "b": 5.566, "c": 4.899}, "sites": [["Nb", "2a", 0.25, 0.25, 0.1582], ["Pt", "2b", 0.25, 0.75, 0.1592], ["Pt", "4e", 0.25, 0.5001, 0.665]], "relaxed_in": "r²SCAN", "starting_structure": "a calculated one from the Materials Project"}, "values": {"energy_to_exchange_two_nearby_atoms_eV": 2.29}, "ground_state": {"method": "r²SCAN", "program": "dft", "energy_above_hull_meV_per_atom": 0, "magnetic_order": "none"}, "notes_on_the_results": {"notes": ["The cheapest pair is Nb–Pt1 (2.77 Å), whose exchange takes 2.29 eV.", "The mean distance to the atoms that were nearest to each site goes from 2.80 to 2.82 Å with Pt on Nb's site (11 Pt and 1 Nb, which end at 2.69 to 2.88 Å) and from 2.80 to 2.80 Å with Nb on Pt1's site (9 Pt and 3 Nb, which end at 2.69 to 2.99 Å).", "A learned potential (PET-OMat) gave DFT its first guesses, and found no other low minimum by pushing the atoms around this pair, leaving aside any in which it goes back. Also relaxed: Nb–Pt2 (2.82 Å), 0.08 eV higher; Nb–Pt2 (2.79 Å), 0.18 eV higher; Nb–Pt2 (2.85 Å), 0.30 eV higher; Nb–Pt1 (2.78 Å), 0.39 eV higher. Part of that comparison is only on the relaxation's coarser k-points."]}, "run_times": {"this_property": ["The learned potential PET-OMat, relaxations of a supercell with an antisite pair (64 atoms, 5 defect positions): 23 s on 16 vCPUs (Intel Xeon).", "r²SCAN relaxation in a fixed cell, 7 runs (64 atoms, 16 k-points): from 60 s (4 steps) to 3.1 min (spin-polarised, 5 steps) on 16 vCPUs (AMD EPYC), summing to 13 min.", "r²SCAN single point, 11 runs: from 15 s (8 atoms, 1,512 k-points) to 8.0 min (64 atoms, 189 k-points) on 16 vCPUs (AMD EPYC), summing to 33 min.", "r²SCAN single point (8 atoms, 128 k-points): 9 s on 4 vCPUs (AMD EPYC).", "Together these used 12 vCPU-hours.", "Its runs, timed or not, include those on the perfect crystal."]}}